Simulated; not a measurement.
{"formula": "Fe2TiSi", "space_group": "P4/mmm", "property": "plasma frequency and Fermi velocity", "method": {"name": "r²SCAN", "program": "The DFT code and BoltzTraP2 26.3.1", "known_error": "In our tests on 28 metals, its plasma frequencies missed the measured ones by 13% in the median and were mostly too high, most of all in the magnets Fe and FeSn, at 1.7 and 2.6 times the measured."}, "notes": ["BoltzTraP2 interpolated the bands from 2574 irreducible k-points. The sums over the Fermi surface are at 300 K, without spin–orbit coupling. The plasma frequency is Drude's, unscreened. All electrons are taken to have one mean free path λ, which isn't calculated. Correlations that make electrons heavier are left out.", "The remaining notes are on the crystal's structure and ground state.", "r²SCAN puts the magnetic metals Cr, Fe and Co too low in energy beside many of their compounds, so one that has been made can seem unstable, most of all where that element is among its competing phases."], "caution": "Some of these results are doubtful; see the notes after them.", "values": {"plasma_frequency_eV": 0.7, "rms_fermi_velocity_1e5_m_per_s": 2.07, "resistivity_times_mean_free_path_1e-16_ohm_m2": 300, "lowest_plasma_frequency_eV": 0.68, "highest_plasma_frequency_eV": 0.71, "resistivity_times_mean_free_path_along_best_axis_1e-16_ohm_m2": 216, "resistivity_times_mean_free_path_along_worst_axis_1e-16_ohm_m2": 372}, "structure": {"cell": {"a": 3.951, "c": 2.893}, "sites": [["Fe", "2e", 0, 0.5, 0.5], ["Ti", "1a", 0, 0, 0], ["Si", "1c", 0.5, 0.5, 0]], "relaxed_in": "r²SCAN", "starting_structure": "a calculated one from the Open Quantum Materials Database"}, "ground_state": {"method": "r²SCAN", "program": "dft", "energy_above_hull_meV_per_atom": 114, "magnetic_order": "none"}, "notes_on_the_results": {"notes": ["The plasma frequency is 0.71 eV in the ab plane and 0.68 along c, with a root mean square of 0.70. On their own k-mesh, these sums have 0.050 states per eV and atom at the Fermi level.", "The resistivity times λ is 372 × 10⁻¹⁶ Ω m² in the ab plane and 216 along c, with a harmonic mean of 300.", "In this method it has few carriers, whose number rests on a slight overlap of the bands, so these figures are only rough.", "The remaining notes are on the crystal's structure and ground state.", "The crystal lies 114 meV per atom above another structure of this formula, one from the Materials Project in space group Fm-3m.", "The ground state's bands, in r²SCAN, touch or overlap only slightly, and that functional can close a real gap."]}, "run_times": {"this_property": ["r²SCAN single point with band energies, 6 runs (4 atoms, 900 k-points): from 6 s (bands at 164 k-points) to 20 s (bands at 990 k-points) on 4 vCPUs (Intel Xeon), summing to 74 s.", "r²SCAN single point with band energies, 2 runs (4 atoms, 900 k-points, bands at 1,287 k-points): 7 to 10 s each on 16 vCPUs (Intel Xeon).", "BoltzTraP2, band interpolation and Boltzmann transport, 4 runs (4 atoms, 5 bands): from 4 s (392 irreducible k-points) to 61 s (2,574 irreducible k-points) on 4 vCPUs (AMD EPYC), summing to 80 s.", "Together these used 15 vCPU-minutes."]}}